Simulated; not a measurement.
{"formula": "Mg3IrIn3", "space_group": "P6_3/mmc", "property": "electron–phonon coupling and superconductivity", "method": {"name": "An attempt at harmonic phonons and their coupling to the electrons by linear response in r²SCAN, without spin–orbit coupling", "program": "dft", "known_error": "In our tests, several metals that have been made had an imaginary phonon in PBEsol, and of the 48 that didn't, three had one in r²SCAN."}, "values": {"electron_phonon_coupling_lambda": null, "superconducting_temperature_K": null}, "structure": {"cell": {"a": 8.668, "c": 4.454}, "sites": [["Mg", "6h", 0.5571, 0.1142, 0.25], ["Ir", "2c", "1/3", "2/3", 0.25], ["In", "6h", 0.1489, 0.2978, 0.25]], "relaxed_in": "r²SCAN", "starting_structure": "a calculated one from the Alexandria database"}, "ground_state": {"method": "r²SCAN", "program": "dft", "energy_above_hull_meV_per_atom": 20, "magnetic_order": "none"}, "notes_on_the_results": {"notes": ["No value is given. Its phonons are real at the calculated wavevectors but come out imaginary between them, as they do in a crystal that is nearly unstable, or on a mesh that is too coarse. One such is 2.5i meV, which may be a real instability or the interpolation's fault. There were 2 runs, in which the phonons' mesh, the k-points and the Fermi surface's mesh stood for supercells of the following widths. At 13, 27 and 81 Å, some phonons came out imaginary between the calculated wavevectors. At 17, 35 and 104 Å, the same happened. No larger mesh was tried, by our limits on a calculation's memory and time. For the linear response, the crystal was first relaxed again in r²SCAN, where its volume is 0.3% smaller. Spin–orbit coupling is left out, which may matter with Ir."]}, "run_times": {"this_property": ["r²SCAN single point, 2 runs (14 atoms): 12 s (45 k-points) and 33 s (396 k-points) on 4 vCPUs (Intel Xeon).", "r²SCAN relaxation (14 atoms, 225 k-points, 5 steps): 9 s on 16 vCPUs (Intel Xeon).", "r²SCAN DFPT electron–phonon coupling with its ground state, Boltzmann resistivity and Eliashberg equations, completed despite an imaginary phonon, 2 runs (14 atoms): 14 min (96 k-points, 12-point q-mesh, 2,592-point fine k- and q-mesh) and 17 min (128 k-points, 16-point q-mesh, 3,456-point fine k- and q-mesh) on 60 vCPUs (Intel Xeon).", "Together these used 31 vCPU-hours."]}}